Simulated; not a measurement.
{"material": "amorphous SiO₂/largely crystalline HfO₂ with an oxide layer of 75% Li and 25% Eu", "family": "dipole layers between amorphous silica and largely crystalline hafnia", "design": {"dopant": "Li", "codopant": "Eu", "share": 25}, "added_cations_1e14_per_cm2": {"Eu": 1.81, "Li": 5.44}, "method": "Learned potentials made this structure. NEP89 quenched the two films, and PET-MAD relaxed them, and then, with every mass set to 25 u, melted the middle of the stack at 5000 K, held it at 3200 K for 4.5 ps, cooled it to 1400 K in 9 ps and then to 100 K, and relaxed it. r²SCAN in VASP at 420 eV (PAW, Γ point, dipole correction) then relaxed it for up to 12 steps, towards 0.12 eV/Å. Atoms tagged 0 stayed where the potentials put them, and those tagged 2 moved as one body. A threshold shift is the vacuum step of a blank, which is the same stack with a layer of HfO₂, less this stack's. The learned potential is poor for open 4f shells, so it melted Y in place of Eu, and only the DFT relaxation tells the two apart. There Eu is trivalent, with its 4f electrons held in the core, so their levels are left out of the gap. Our DFT code has no PAW file of Eu, Gd or Yb with 4f in the core, so VASP calculated these cells. The undoped ones are our DFT code's.", "check_against_measurements": "This method missed its check: for six elements, differences between mean shifts were 0.32 V off, where 0.25 was allowed and predicting no change gives 0.44. That supports a large change's direction, and not its size. The other quantities are unchecked. No measured shift was compared for Eu. No measured shift was compared for Li.", "limits": "There is no silicon channel, gate metal or fixed charge, and the layer was put at the interface by hand. The potentials have no explicit long-range electrostatics. PET-MAD's energies favour large dipoles more than r²SCAN's do, so it probably exaggerates differences between layers. The slab's free faces can set its gap. The melt's height is fixed by an assumed volume for each oxide, which the added thickness mostly repeats.", "note": "This is one small glass. Its step scatters from glass to glass by 0.6 to 1.2 V, depending on the layer, so only the mean of many is a prediction. A state's shares are of its weight inside VASP's PAW spheres, and another division would give other shares.", "zero_of_the_shifts": "The blank only adds HfO₂ to HfO₂, which should shift nothing, yet its vacuum step lies 0.26 ± 0.05 V from that of the stack with no layer, for an unknown cause. So the zero of these shifts is unsure by about that much, and those from the blank were mostly more negative than the measured ones.", "threshold_shift_of_all_cells_V": {"mean": -0.708, "standard_error": 0.075, "cells": 128, "mean_from_the_stack_with_no_layer": -0.443}, "r2SCAN": {"vacuum_step_hafnia_less_silica_eV": -1.94, "slab_gap_eV": 3.008, "highest_filled_state_shares": {"O": 0.99, "Si": 0.01, "Hf": 0.0, "Li": 0.01, "Eu": 0.0}, "lowest_empty_state_shares": {"O": 0.21, "Si": 0.0, "Hf": 0.79, "Li": 0.0, "Eu": 0.0}, "threshold_shift_V": 0.574, "largest_force_left_eV_per_angstrom": 0.553, "dopants": {"Eu": {"effective_coordination_number": 4.6, "oxygen_bond_angstrom": 2.262, "share_of_its_oxygens_on_Si": 0.9, "share_of_its_oxygens_on_Hf": 0.2}, "Li": {"effective_coordination_number": 3.04, "oxygen_bond_angstrom": 1.963, "share_of_its_oxygens_on_Si": 0.53, "share_of_its_oxygens_on_Hf": 0.76}}, "Si_O_Si_bridges": 38, "oxygens_on_one_Si": 20, "O_O_bonds": 0}, "structure_from_the_learned_potentials": {"cell_angstrom": [10.5, 10.5, 28.0], "elements": "O O O O O Si Si O Si Si Si Si O O O O O O Si O O O Si O Si Si O Si Si O O O O O O Si O O O O Si O O O O Si Si Si O O O Si Si Si O O O O O O O Si O O O Si O O Si Si O O Hf O O O Hf Hf O O O O Hf O O Hf O O Hf O Hf O O O Hf O O O O O Hf Hf O O O O O O O Hf O O O O O O O Hf Hf Hf Hf O O O O O Hf O O Hf Hf O O Hf Hf O O Hf Hf O Hf Hf O O Li Eu O Li Li O Li Eu O Li O O O Li", "tags": "00011101110100101100001110110011101000110001010010101100001001111000111112211211212111211122221112222112222221121112112221112222221211211211122111111111111111", "positions_angstrom": [[0.65, 7.372, 8.694], [7.923, 1.244, 8.923], [8.606, 9.774, 5.91], [5.001, 2.367, 11.855], [3.242, 8.928, 9.56], [7.745, 6.972, 10.105], [7.054, 9.508, 6.352], [0.417, 6.645, 13.015], [8.185, 2.809, 9.323], [6.255, 7.863, 12.642], [3.577, 5.791, 7.285], [1.976, 1.976, 13.691], [9.646, 9.429, 8.217], [1.666, 3.479, 5.358], [9.022, 7.961, 10.217], [0.365, 2.667, 7.456], [8.084, 5.617, 10.869], [1.138, 2.177, 12.274], [6.63, 6.561, 7.088], [2.725, 1.775, 6.979], [2.504, 6.864, 6.686], [7.392, 6.573, 8.532], [5.116, 2.361, 13.501], [2.427, 5.231, 13.467], [7.726, 2.839, 16.857], [6.426, 0.661, 8.66], [5.356, 0.782, 9.883], [10.105, 2.696, 11.886], [10.016, 9.482, 6.649], [9.395, 3.806, 5.585], [9.6, 2.97, 10.274], [6.451, 7.604, 10.964], [3.525, 2.5, 13.871], [0.58, 0.2, 6.466], [3.482, 3.091, 9.965], [1.262, 1.297, 7.469], [8.175, 3.65, 7.898], [7.003, 2.709, 5.659], [6.928, 3.275, 10.157], [4.332, 5.479, 10.892], [0.353, 3.848, 6.309], [1.536, 0.612, 8.898], [5.041, 6.431, 7.376], [3.038, 0.62, 10.998], [3.737, 4.37, 6.539], [10.208, 6.77, 14.499], [5.783, 1.675, 5.968], [3.136, 2.977, 5.974], [8.546, 1.409, 17.005], [4.432, 2.27, 5.241], [6.0, 1.155, 14.039], [7.929, 3.869, 6.312], [3.132, 4.715, 10.145], [2.23, 10.052, 9.946], [6.676, 9.743, 7.925], [6.801, 7.912, 6.183], [5.627, 1.62, 7.602], [6.175, 0.134, 5.526], [6.257, 6.339, 13.351], [0.434, 5.36, 6.926], [0.163, 8.031, 6.233], [10.304, 8.566, 9.434], [0.785, 9.352, 10.467], [4.648, 8.162, 12.87], [1.152, 2.819, 14.848], [0.928, 6.899, 7.139], [2.892, 5.455, 8.716], [7.207, 5.324, 6.201], [4.196, 1.713, 10.589], [1.135, 5.269, 12.478], [1.704, 5.068, 10.946], [0.529, 6.11, 15.778], [0.098, 2.096, 16.387], [1.456, 0.056, 20.746], [10.2, 8.162, 22.756], [4.849, 7.899, 17.602], [3.556, 6.812, 14.086], [3.203, 1.473, 21.23], [10.125, 8.317, 15.061], [10.303, 1.195, 19.104], [6.705, 0.103, 22.701], [9.983, 9.249, 18.355], [10.201, 6.722, 21.233], [1.546, 8.695, 17.046], [6.757, 1.46, 19.174], [8.303, 5.62, 18.604], [4.952, 7.836, 20.942], [3.846, 6.065, 15.854], [1.317, 10.226, 18.616], [4.644, 0.427, 17.589], [4.953, 9.309, 22.331], [8.464, 5.308, 20.747], [3.202, 0.104, 22.702], [8.449, 7.834, 20.945], [2.286, 4.049, 18.948], [3.004, 9.271, 19.145], [2.411, 8.318, 14.373], [6.699, 8.162, 22.759], [4.952, 2.587, 20.939], [6.704, 5.352, 22.702], [4.953, 4.059, 22.33], [10.443, 7.419, 17.329], [7.025, 9.312, 18.539], [10.205, 5.353, 22.706], [3.203, 5.354, 22.704], [3.203, 8.164, 22.757], [8.464, 0.056, 20.747], [1.455, 5.306, 20.747], [10.205, 0.102, 22.704], [7.19, 5.048, 14.807], [1.07, 3.637, 17.512], [8.453, 2.585, 20.944], [4.082, 3.973, 17.98], [3.024, 6.081, 18.862], [1.438, 0.728, 16.844], [1.452, 7.834, 20.946], [8.554, 7.003, 17.164], [1.134, 9.707, 15.27], [3.201, 6.724, 21.232], [6.7, 6.723, 21.233], [1.453, 9.309, 22.332], [6.144, 2.73, 16.794], [3.065, 2.03, 19.188], [10.045, 0.537, 15.074], [4.957, 0.06, 20.746], [10.204, 2.912, 22.754], [8.453, 9.308, 22.332], [6.701, 2.913, 22.755], [1.455, 2.585, 20.942], [1.455, 4.058, 22.331], [8.453, 0.152, 18.677], [3.205, 2.912, 22.756], [8.343, 3.419, 15.458], [4.8, 5.89, 17.65], [6.702, 1.475, 21.231], [10.207, 6.383, 19.044], [6.553, 6.381, 19.083], [8.456, 4.058, 22.331], [4.977, 9.464, 18.8], [6.493, 5.533, 16.538], [5.019, 2.155, 18.354], [10.204, 1.471, 21.23], [4.954, 5.309, 20.745], [2.116, 0.382, 13.944], [3.358, 9.65, 13.089], [8.04, 0.415, 13.884], [8.97, 1.816, 12.569], [1.778, 4.617, 15.609], [4.398, 7.686, 10.183], [7.264, 8.975, 13.182], [9.79, 4.954, 10.488], [6.194, 4.617, 11.55], [8.767, 6.085, 14.375], [2.926, 7.826, 17.942], [5.938, 3.785, 13.702], [8.33, 3.76, 18.047], [10.317, 4.272, 12.401], [6.903, 7.814, 17.465]]}, "structure_after_r2SCAN": {"cell_angstrom": [10.5, 10.5, 28.0], "elements": "O O O O O Si Si O Si Si Si Si O O O O O O Si O O O Si O Si Si O Si Si O O O O O O Si O O O O Si O O O O Si Si Si O O O Si Si Si O O O O O O O Si O O O Si O O Si Si O O Hf O O O Hf Hf O O O O Hf O O Hf O O Hf O Hf O O O Hf O O O O O Hf Hf O O O O O O O Hf O O O O O O O Hf Hf Hf Hf O O O O O Hf O O Hf Hf O O Hf Hf O O Hf Hf O Hf Hf O O Li Eu O Li Li O Li Eu O Li O O O Li", "tags": "00011101110100101100001110110011101000110001010010101100001001111000111112211211212111211122221112222112222221121112112221112222221211211211122111111111111111", "positions_angstrom": [[0.65, 7.372, 8.694], [7.923, 1.244, 8.923], [8.606, 9.774, 5.91], [4.858, 2.441, 11.756], [3.15, 8.883, 9.478], [7.848, 6.8, 10.088], [7.054, 9.508, 6.352], [0.149, 6.479, 12.56], [8.132, 2.806, 9.294], [5.944, 7.701, 12.551], [3.577, 5.791, 7.285], [1.759, 1.689, 13.512], [9.646, 9.429, 8.217], [1.666, 3.479, 5.358], [8.966, 7.968, 10.22], [0.365, 2.667, 7.456], [8.354, 5.395, 10.62], [0.951, 1.899, 12.084], [6.63, 6.561, 7.088], [2.725, 1.775, 6.979], [2.504, 6.864, 6.686], [7.392, 6.573, 8.532], [4.874, 2.334, 13.396], [2.162, 5.053, 13.247], [7.203, 2.467, 16.458], [6.426, 0.661, 8.66], [5.353, 0.744, 9.88], [9.957, 2.523, 11.75], [10.016, 9.482, 6.649], [9.395, 3.806, 5.585], [9.572, 2.889, 10.15], [6.481, 7.084, 11.064], [3.266, 2.318, 13.722], [0.58, 0.2, 6.466], [3.394, 2.976, 9.793], [1.262, 1.297, 7.469], [8.175, 3.65, 7.898], [7.003, 2.709, 5.659], [6.808, 3.22, 10.061], [4.15, 5.275, 11.01], [0.353, 3.848, 6.309], [1.536, 0.612, 8.898], [5.041, 6.431, 7.376], [3.029, 0.552, 10.979], [3.737, 4.37, 6.539], [9.758, 6.478, 13.936], [5.783, 1.675, 5.968], [3.136, 2.977, 5.974], [7.992, 0.994, 16.422], [4.432, 2.27, 5.241], [5.742, 1.083, 13.83], [7.929, 3.869, 6.312], [3.038, 4.571, 10.08], [2.185, 10.024, 9.927], [6.676, 9.743, 7.925], [6.801, 7.912, 6.183], [5.627, 1.62, 7.602], [6.175, 0.134, 5.526], [5.689, 6.403, 13.632], [0.434, 5.36, 6.926], [0.163, 8.031, 6.233], [10.272, 8.553, 9.441], [0.74, 9.349, 10.48], [4.34, 8.003, 12.36], [0.874, 2.442, 14.68], [0.928, 6.899, 7.139], [2.892, 5.455, 8.716], [7.207, 5.324, 6.201], [4.148, 1.665, 10.514], [0.914, 5.071, 12.228], [1.498, 4.818, 10.713], [-0.052, 5.74, 15.253], [-0.311, 1.645, 16.082], [0.803, -0.386, 20.228], [9.547, 7.719, 22.238], [4.266, 7.462, 17.184], [3.444, 6.506, 13.791], [2.55, 1.031, 20.711], [9.704, 8.002, 14.57], [9.68, 0.736, 18.57], [6.051, -0.339, 22.182], [9.258, 8.832, 17.741], [9.548, 6.279, 20.714], [0.915, 8.18, 16.652], [6.074, 0.987, 18.666], [7.607, 5.119, 18.071], [4.298, 7.394, 20.424], [3.536, 5.638, 15.526], [0.666, 9.683, 18.166], [3.995, -0.013, 17.045], [4.299, 8.867, 21.813], [7.81, 4.865, 20.228], [2.549, -0.339, 22.184], [7.796, 7.391, 20.426], [1.701, 3.605, 18.552], [2.398, 8.818, 18.683], [2.258, 7.999, 14.153], [6.045, 7.72, 22.241], [4.299, 2.145, 20.421], [6.051, 4.91, 22.183], [4.3, 3.616, 21.811], [9.738, 7.028, 16.743], [6.404, 8.922, 17.991], [9.552, 4.91, 22.188], [2.55, 4.912, 22.186], [2.55, 7.721, 22.238], [7.81, -0.386, 20.228], [0.802, 4.864, 20.229], [9.552, -0.341, 22.186], [6.887, 5.01, 14.802], [0.428, 3.263, 17.203], [7.8, 2.142, 20.426], [3.462, 3.542, 17.521], [2.436, 5.67, 18.491], [1.023, 0.25, 16.527], [0.799, 7.392, 20.427], [7.867, 6.41, 16.381], [0.83, 9.304, 14.89], [2.548, 6.282, 20.713], [6.047, 6.281, 20.714], [0.8, 8.866, 21.813], [5.629, 2.258, 16.341], [2.453, 1.606, 18.715], [9.803, 0.196, 14.705], [4.304, -0.382, 20.228], [9.551, 2.47, 22.235], [7.8, 8.865, 21.813], [6.048, 2.471, 22.237], [0.802, 2.142, 20.424], [0.802, 3.616, 21.813], [7.805, -0.243, 18.143], [2.552, 2.47, 22.238], [7.928, 3.276, 15.237], [4.243, 5.451, 17.408], [6.049, 1.032, 20.712], [9.453, 6.009, 18.46], [5.991, 6.084, 18.667], [7.803, 3.616, 21.812], [4.355, 9.068, 18.292], [6.026, 4.794, 16.597], [4.381, 1.712, 17.792], [9.551, 1.029, 20.711], [4.301, 4.867, 20.227], [1.911, 0.096, 13.752], [3.197, 9.467, 12.89], [7.76, 0.26, 13.652], [8.736, 1.703, 12.341], [1.383, 4.347, 15.119], [4.042, 7.578, 10.343], [6.923, 8.828, 13.049], [10.036, 4.778, 9.871], [6.256, 4.608, 11.52], [8.312, 5.81, 13.674], [2.338, 7.349, 17.47], [5.645, 3.779, 13.685], [7.742, 3.179, 17.826], [10.202, 4.014, 12.406], [6.268, 7.414, 17.012]]}, "run_times": ["melt and quench of 2 cells with the learned potential PET-MAD, 64 runs (158 atoms): 2,385 to 8,023 s each on 4 vCPUs (AMD EPYC, Intel Xeon).", "r²SCAN relaxation in VASP, 128 runs (158 atoms): 841 to 3,343 s each on 16 vCPUs (AMD EPYC, Intel Xeon).", "HSE06 single point in VASP, 4 runs (158 atoms): 1,158 to 1,667 s each on 16 vCPUs (AMD EPYC, Intel Xeon)."]}